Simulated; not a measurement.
{"material": "amorphous SiO₂/largely crystalline HfO₂ with an oxide layer of 50% Tb and 50% Ti", "family": "dipole layers between amorphous silica and largely crystalline hafnia", "design": {"dopant": "Tb", "codopant": "Ti", "share": 50}, "added_cations_1e14_per_cm2": {"Tb": 3.63, "Ti": 3.63}, "method": "Learned potentials made this structure. NEP89 quenched the two films, and PET-MAD relaxed them, and then, with every mass set to 25 u, melted the middle of the stack at 5000 K, held it at 3200 K for 4.5 ps, cooled it to 1400 K in 9 ps and then to 100 K, and relaxed it. r²SCAN in our DFT code at 500 eV (PAW, Γ point, dipole correction) then relaxed it for up to 12 steps, towards 0.12 eV/Å. Atoms tagged 0 stayed where the potentials put them, and those tagged 2 moved as one body. The undoped stacks' and crystalline oxides' values were calculated beforehand in our DFT code, with the same PAW files. A threshold shift is the vacuum step of a blank, which is the same stack with a layer of HfO₂, less this stack's. The learned potential is poor for open 4f shells, so it melted Y in place of Tb, and only the DFT relaxation tells the two apart. There Tb is trivalent, with its 4f electrons held in the core, so their levels are left out of the gap.", "check_against_measurements": "This method missed its check: for six elements, differences between mean shifts were 0.32 V off, where 0.25 was allowed and predicting no change gives 0.44. That supports a large change's direction, and not its size. The other quantities are unchecked. No measured shift was compared for Tb. Measured with Ti alone, in other stacks: about +0.25 V for 1 nm of its oxide (Maeng et al., Applied Physics Letters 96, 082905, 2010).", "limits": "There is no silicon channel, gate metal or fixed charge, and the layer was put at the interface by hand. The potentials have no explicit long-range electrostatics. PET-MAD's energies favour large dipoles more than r²SCAN's do, so it probably exaggerates differences between layers. The slab's free faces can set its gap. The melt's height is fixed by an assumed volume for each oxide, which the added thickness mostly repeats.", "note": "This is one small glass. Its step scatters from glass to glass by 0.6 to 1.2 V, depending on the layer, so only the mean of many is a prediction. A state's shares are as our DFT code divides it among the atoms, and another division would give other shares.", "caution": "Some of these results are doubtful; see the notes after them.", "zero_of_the_shifts": "The blank only adds HfO₂ to HfO₂, which should shift nothing, yet its vacuum step lies 0.26 ± 0.05 V from that of the stack with no layer, for an unknown cause. So the zero of these shifts is unsure by about that much, and those from the blank were mostly more negative than the measured ones. This layer's mean shift is negative from the blank and positive from the stack with no layer, so the calculation doesn't show which way it moves a threshold.", "threshold_shift_of_all_cells_V": {"mean": -0.234, "standard_error": 0.068, "cells": 128, "mean_from_the_stack_with_no_layer": 0.031}, "r2SCAN": {"vacuum_step_hafnia_less_silica_eV": -1.941, "slab_gap_eV": 3.513, "highest_filled_state_shares": {"O": 0.93, "Si": 0.02, "Hf": 0.01, "Ti": 0.01, "Tb": 0.04}, "lowest_empty_state_shares": {"O": 0.22, "Si": 0.0, "Hf": 0.06, "Ti": 0.71, "Tb": 0.01}, "threshold_shift_V": 0.035, "largest_force_left_eV_per_angstrom": 0.106, "dopants": {"Tb": {"effective_coordination_number": 5.1, "oxygen_bond_angstrom": 2.269, "share_of_its_oxygens_on_Si": 0.35, "share_of_its_oxygens_on_Hf": 0.47}, "Ti": {"effective_coordination_number": 4.41, "oxygen_bond_angstrom": 1.865, "share_of_its_oxygens_on_Si": 0.33, "share_of_its_oxygens_on_Hf": 0.44}}, "Si_O_Si_bridges": 43, "oxygens_on_one_Si": 10, "O_O_bonds": 0}, "structure_from_the_learned_potentials": {"cell_angstrom": [10.5, 10.5, 29.0], "elements": "O O O O O Si O Si O O O O Si O Si O Si O Si O O O O Si O Si Si Si O Si O O O Si O Si Si O Si Si O O Si O O Si O Si O O O O O O O Si Si O O O O Si O O O O O O Si O O Si O Hf O O O O Hf Hf O O Hf O O Hf O O Hf O Hf O O O O O Hf O Hf O O O O O O O Hf O O O Hf Hf Hf O O Hf O Hf Hf O O O Hf Hf Hf O O O O O O Hf Hf Hf O O Hf O O O O O O Hf O O Ti O O O Tb Ti O Tb Ti O O Ti O Tb O Tb O O O O", "tags": "0001011101010110011000000001011011100000001011011100110001011111101111011222212112112211212122221211222212212112211212122211112221121112111112121111111111111111111111", "positions_angstrom": [[1.98, 3.914, 7.898], [7.871, 2.614, 8.015], [5.545, 5.747, 6.52], [4.356, 7.705, 9.504], [4.013, 0.08, 5.939], [1.956, 2.205, 11.249], [3.451, 5.392, 10.144], [0.649, 4.889, 11.528], [9.98, 6.447, 5.138], [8.641, 2.715, 12.602], [4.756, 4.007, 8.287], [1.788, 10.06, 19.768], [0.583, 4.335, 8.627], [6.531, 9.122, 10.343], [3.441, 9.196, 12.12], [0.914, 9.46, 8.877], [7.845, 2.907, 6.4], [0.796, 3.29, 11.558], [2.03, 10.493, 9.494], [8.814, 4.104, 5.879], [8.344, 1.584, 5.565], [6.611, 7.559, 8.197], [1.002, 4.284, 5.484], [5.262, 9.753, 6.556], [1.362, 9.98, 6.363], [8.335, 0.04, 6.087], [10.143, 5.045, 5.978], [8.543, 1.238, 11.929], [5.351, 8.254, 5.932], [4.72, 3.714, 16.205], [9.554, 0.289, 12.796], [2.798, 0.661, 8.191], [9.675, 5.201, 12.206], [6.538, 9.611, 11.904], [2.287, 1.571, 12.674], [9.176, 7.733, 5.776], [5.084, 4.227, 6.718], [10.095, 8.07, 7.073], [2.203, 3.553, 6.31], [0.196, 9.522, 7.428], [6.27, 3.27, 6.15], [4.989, 9.603, 8.143], [5.619, 4.95, 12.103], [9.394, 0.018, 7.342], [8.794, 1.385, 10.316], [4.192, 3.97, 9.826], [2.123, 1.965, 6.005], [4.073, 6.752, 10.746], [7.576, 8.831, 12.867], [5.431, 3.868, 10.885], [6.756, 10.362, 6.427], [8.835, 9.25, 5.158], [3.237, 7.612, 11.824], [5.003, 9.522, 12.414], [10.26, 2.956, 8.8], [2.582, 0.539, 6.592], [6.294, 7.138, 6.649], [2.964, 9.894, 10.706], [7.734, 7.048, 5.968], [5.518, 6.423, 11.418], [8.316, 3.949, 10.312], [8.427, 4.171, 11.928], [7.132, 4.806, 12.649], [1.802, 5.625, 12.34], [1.22, 1.134, 10.278], [10.331, 5.324, 7.58], [3.163, 2.816, 10.319], [0.681, 5.248, 9.951], [8.771, 2.691, 9.361], [4.434, 4.894, 13.197], [3.7, 4.014, 5.901], [5.681, 8.521, 9.114], [8.895, 0.339, 15.474], [1.805, 7.322, 22.334], [5.302, 0.638, 23.862], [0.054, 0.952, 22.036], [5.302, 3.446, 23.8], [2.068, 4.538, 19.357], [8.806, 2.071, 22.33], [5.44, 0.911, 17.671], [1.542, 1.135, 15.927], [1.802, 0.639, 23.857], [3.666, 3.297, 19.636], [5.008, 2.138, 16.182], [5.306, 8.699, 23.808], [5.306, 7.323, 22.339], [3.428, 6.987, 18.446], [10.458, 7.716, 18.171], [3.556, 9.987, 23.434], [1.685, 7.575, 20.222], [0.056, 9.989, 23.432], [7.835, 8.349, 15.481], [3.554, 0.953, 22.042], [8.805, 5.886, 23.86], [5.3, 5.885, 23.862], [7.059, 8.731, 21.857], [1.764, 0.633, 17.93], [0.054, 6.205, 22.04], [8.899, 1.118, 17.251], [5.297, 7.544, 20.158], [1.803, 5.885, 23.855], [3.554, 6.206, 22.04], [1.801, 3.446, 23.795], [7.054, 6.206, 22.047], [10.328, 10.387, 18.037], [3.548, 3.475, 21.845], [0.052, 4.735, 23.424], [5.146, 9.943, 19.254], [0.054, 8.726, 21.854], [10.107, 5.234, 19.233], [0.229, 3.378, 19.751], [3.551, 4.736, 23.426], [5.303, 2.071, 22.333], [8.818, 2.664, 20.134], [0.957, 4.534, 14.404], [7.056, 9.989, 23.438], [5.408, 2.153, 20.116], [1.803, 2.07, 22.326], [7.047, 9.104, 19.773], [1.808, 8.697, 23.803], [8.803, 3.447, 23.798], [0.05, 3.477, 21.841], [1.502, 6.273, 18.604], [5.314, 6.208, 18.539], [10.412, 9.137, 19.744], [2.826, 9.423, 17.53], [7.053, 3.48, 21.847], [7.055, 0.956, 22.048], [8.806, 8.698, 23.812], [3.321, 4.032, 15.432], [5.247, 7.319, 16.555], [7.053, 4.736, 23.431], [6.936, 3.409, 19.739], [3.426, 8.782, 19.594], [8.73, 7.568, 20.179], [8.809, 0.64, 23.859], [8.855, 6.524, 18.392], [1.863, 2.254, 20.263], [5.282, 4.746, 19.986], [7.054, 7.636, 18.265], [0.332, 2.378, 18.012], [3.563, 8.729, 21.852], [7.292, 10.211, 17.785], [8.806, 7.325, 22.34], [10.359, 8.64, 14.353], [6.166, 4.393, 15.774], [6.56, 8.655, 16.632], [7.339, 4.969, 18.388], [2.466, 6.786, 14.8], [8.696, 10.131, 20.073], [1.07, 0.341, 13.903], [2.722, 5.232, 13.915], [7.115, 2.303, 17.928], [1.236, 3.418, 16.152], [7.789, 4.224, 16.588], [1.049, 5.584, 16.825], [8.789, 5.769, 16.397], [8.756, 9.429, 14.211], [9.041, 2.997, 16.228], [0.124, 6.461, 15.04], [5.275, 9.948, 16.205], [3.567, 8.534, 15.658], [7.024, 0.662, 12.024], [3.515, 1.706, 18.297], [4.458, 4.308, 17.742], [2.736, 9.448, 13.578]]}, "structure_after_r2SCAN": {"cell_angstrom": [10.5, 10.5, 29.0], "elements": "O O O O O Si O Si O O O O Si O Si O Si O Si O O O O Si O Si Si Si O Si O O O Si O Si Si O Si Si O O Si O O Si O Si O O O O O O O Si Si O O O O Si O O O O O O Si O O Si O Hf O O O O Hf Hf O O Hf O O Hf O O Hf O Hf O O O O O Hf O Hf O O O O O O O Hf O O O Hf Hf Hf O O Hf O Hf Hf O O O Hf Hf Hf O O O O O O Hf Hf Hf O O Hf O O O O O O Hf O O Ti O O O Tb Ti O Tb Ti O O Ti O Tb O Tb O O O O", "tags": "0001011101010110011000000001011011100000001011011100110001011111101111011222212112112211212122221211222212212112211212122211112221121112111112121111111111111111111111", "positions_angstrom": [[1.98, 3.914, 7.898], [7.871, 2.614, 8.015], [5.545, 5.747, 6.52], [4.37, 7.615, 9.457], [4.013, 0.08, 5.939], [1.985, 2.164, 11.247], [3.47, 5.281, 10.198], [0.623, 4.915, 11.506], [9.98, 6.447, 5.138], [8.728, 2.598, 12.575], [4.756, 4.007, 8.287], [1.699, 9.603, 19.519], [0.583, 4.335, 8.627], [6.494, 9.131, 10.293], [3.471, 9.088, 12.059], [0.914, 9.46, 8.877], [7.845, 2.907, 6.4], [0.91, 3.338, 11.495], [2.032, 10.474, 9.484], [8.814, 4.104, 5.879], [8.344, 1.584, 5.565], [6.611, 7.559, 8.197], [1.002, 4.284, 5.484], [5.262, 9.753, 6.556], [1.362, 9.98, 6.363], [8.335, 0.04, 6.087], [10.143, 5.045, 5.978], [8.568, 1.135, 11.863], [5.351, 8.254, 5.932], [4.598, 3.261, 15.879], [9.553, 0.11, 12.638], [2.798, 0.661, 8.191], [9.634, 5.129, 12.242], [6.505, 9.603, 11.842], [2.277, 1.517, 12.674], [9.176, 7.733, 5.776], [5.084, 4.227, 6.718], [10.095, 8.07, 7.073], [2.203, 3.553, 6.31], [0.196, 9.522, 7.428], [6.27, 3.27, 6.15], [4.989, 9.603, 8.143], [5.645, 4.821, 12.043], [9.394, 0.018, 7.342], [8.794, 1.324, 10.256], [4.218, 3.872, 9.816], [2.123, 1.965, 6.005], [4.168, 6.644, 10.701], [7.507, 8.705, 12.719], [5.485, 3.735, 10.836], [6.756, 10.362, 6.427], [8.835, 9.25, 5.158], [3.394, 7.492, 11.819], [4.984, 9.556, 12.369], [10.26, 2.956, 8.8], [2.582, 0.539, 6.592], [6.294, 7.138, 6.649], [2.928, 9.784, 10.678], [7.734, 7.048, 5.968], [5.628, 6.283, 11.325], [8.321, 3.89, 10.326], [8.427, 4.054, 11.934], [7.118, 4.629, 12.68], [1.608, 5.806, 12.383], [1.222, 1.1, 10.293], [10.331, 5.324, 7.58], [3.215, 2.701, 10.305], [0.634, 5.279, 9.937], [8.777, 2.656, 9.343], [4.383, 4.789, 13.046], [3.7, 4.014, 5.901], [5.66, 8.5, 9.086], [8.882, 0.007, 15.279], [1.703, 6.856, 21.954], [5.2, 0.173, 23.482], [-0.048, 0.487, 21.655], [5.199, 2.98, 23.42], [1.967, 4.125, 18.979], [8.703, 1.606, 21.949], [5.327, 0.444, 17.334], [1.479, 0.777, 15.783], [1.7, 0.174, 23.477], [3.605, 2.928, 19.274], [4.873, 1.687, 15.854], [5.204, 8.233, 23.428], [5.204, 6.857, 21.958], [3.336, 6.627, 17.961], [10.394, 7.326, 17.784], [3.453, 9.522, 23.053], [1.608, 7.099, 19.84], [-0.046, 9.524, 23.051], [7.949, 7.937, 15.201], [3.452, 0.488, 21.662], [8.703, 5.421, 23.479], [5.198, 5.42, 23.481], [6.956, 8.265, 21.476], [1.67, 0.358, 17.831], [-0.048, 5.74, 21.66], [8.814, 0.756, 17.064], [5.172, 7.087, 19.764], [1.701, 5.42, 23.475], [3.452, 5.74, 21.659], [1.699, 2.98, 23.414], [6.952, 5.741, 21.666], [10.264, 10.009, 17.798], [3.446, 3.01, 21.464], [-0.05, 4.269, 23.044], [5.084, 9.532, 18.979], [-0.048, 8.26, 21.473], [10.002, 4.856, 18.906], [0.113, 3.016, 19.402], [3.448, 4.27, 23.046], [5.201, 1.606, 21.952], [8.72, 2.232, 19.747], [0.937, 4.18, 14.07], [6.954, 9.523, 23.058], [5.299, 1.763, 19.81], [1.701, 1.605, 21.946], [6.982, 8.657, 19.401], [1.706, 8.231, 23.423], [8.701, 2.982, 23.418], [-0.053, 3.011, 21.461], [1.435, 5.859, 18.188], [5.235, 5.807, 18.124], [10.322, 8.685, 19.394], [2.866, 9.2, 17.327], [6.95, 3.014, 21.466], [6.952, 0.491, 21.668], [8.704, 8.232, 23.431], [3.195, 3.634, 15.146], [5.242, 6.908, 16.173], [6.95, 4.271, 23.05], [6.838, 2.973, 19.35], [3.354, 8.366, 19.244], [8.648, 7.122, 19.78], [8.707, 0.174, 23.479], [8.812, 6.105, 17.959], [1.732, 1.783, 19.824], [5.234, 4.349, 19.601], [6.977, 7.162, 17.901], [0.153, 1.99, 17.702], [3.461, 8.264, 21.472], [7.236, 9.712, 17.476], [8.704, 6.86, 21.959], [10.39, 8.376, 14.034], [6.001, 3.967, 15.406], [6.575, 8.22, 16.26], [7.292, 4.508, 17.945], [2.37, 6.424, 14.793], [8.608, 9.69, 19.765], [1.058, 0.098, 13.75], [2.666, 4.986, 13.778], [6.952, 1.754, 17.661], [1.074, 3.03, 15.82], [7.683, 3.906, 16.126], [0.761, 5.148, 16.498], [8.654, 5.425, 15.927], [8.782, 9.161, 14.0], [8.913, 2.623, 15.982], [0.001, 6.138, 14.56], [5.302, 9.518, 15.841], [3.499, 8.206, 15.478], [7.03, 0.631, 11.998], [3.489, 1.349, 17.999], [4.361, 3.898, 17.403], [2.732, 9.242, 13.504]]}, "notes_on_the_results": {"known_limit": "Where our DFT code holds a lanthanide's 4f shell in the core, it uses pslibrary's PAW files with an added f projector. That projector was set by agreement with VASP, so a repeat in VASP isn't wholly independent. "}, "run_times": ["melt and quench of 2 cells with the learned potential PET-MAD, 64 runs (166 atoms): 2,041 to 7,983 s each on 4 vCPUs (AMD EPYC, Intel Xeon).", "r²SCAN relaxation in our DFT code, 128 runs (166 atoms): 125 to 1,268 s each on 16 vCPUs (AMD EPYC, Intel Xeon).", "HSE06 single point in our DFT code, 4 runs (166 atoms): 578 to 921 s each on 16 vCPUs (AMD EPYC, Intel Xeon)."]}